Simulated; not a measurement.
{"formula": "V5O9", "space_group": "P1", "property": "refractive index and optical absorption", "method": {"name": "r²SCAN+U by independent particles, moved to HSE06's gap, without excitons, local fields, phonons or spin–orbit coupling", "program": "dft", "known_error": "We have no test on magnets, and in our tests on 54 other crystals with direct gaps over 1.2 eV, it missed the refractive index measured below the gap by 3% on average."}, "notes": ["HSE06 can hold up moments and open a false gap in a compound that is really a metal, as many with one d electron or a mixed valence are.", "The onsets share the error of HSE06's gap. In our tests on seven magnetic oxides of Ti or V, HSE06's gap was 0.9 to 2.2 eV wider than the measured one.", "Coordinates of k are in the reciprocal axes of the conventional cell.", "The remaining notes are on the crystal's structure and ground state.", "In our tests on oxides, the gap in r²SCAN with a U missed measured ones by 0.5 eV on average, and was about as often too wide as too narrow.", "r²SCAN+U can choose the wrong magnetic order, or give one to a crystal that really has none."], "caution": "Some of these results are doubtful; see the notes after them.", "values": {"refractive_index_at_long_wavelengths": 2.92, "electronic_permittivity": 8.54, "refractive_index_at_589_nm": 3.34, "refractive_index_at_589_nm_by_polarisation": {"at 42° from b": 2.93, "at 38° from c": 3.06, "at 53° from a": 3.95}, "birefringence_at_long_wavelengths": 0.412, "birefringence_at_589_nm": 1.016, "abbe_number": null, "onset_of_direct_absorption_at_1_per_μm_eV": 1.46, "onset_above_band_gap_eV": 0.08, "onset_of_direct_absorption_at_10_per_μm_eV": 1.7, "direct_absorption_at_589_nm_per_μm": 29, "efficiency_of_an_ideal_solar_cell_0.5_μm_thick_by_direct_absorption_percent": 30.1}, "structure": {"cell": {"a": 5.526, "b": 6.953, "c": 8.396, "alpha": 70.44, "beta": 74.4, "gamma": 71.83}, "sites": [["V", "1a", 0, 0, 0], ["V", "1a", 0.0072, 0.4935, 0.0093], ["V", "1a", 0.2795, 0.1852, 0.5772], ["V", "1a", 0.2785, 0.6793, 0.5817], ["V", "1a", 0.5436, 0.8615, 0.161], ["V", "1a", 0.5555, 0.3557, 0.1603], ["V", "1a", 0.6389, 0.3403, 0.7796], ["V", "1a", 0.6372, 0.8236, 0.7958], ["V", "1a", 0.9133, 0.0202, 0.3887], ["V", "1a", 0.9241, 0.5321, 0.3704], ["O", "1a", -0.0056, 0.6831, 0.7843], ["O", "1a", 0.0219, 0.7202, 0.4483], ["O", "1a", 0.1831, 0.9818, 0.5077], ["O", "1a", 0.2153, 0.9748, 0.1641], ["O", "1a", 0.2507, 0.9916, 0.8274], ["O", "1a", 0.2896, 0.3678, 0.3512], ["O", "1a", 0.3301, 0.3797, 1.0036], ["O", "1a", 0.3651, 0.3745, 0.6667], ["O", "1a", 0.5252, 0.6401, 0.7231], ["O", "1a", 0.5525, 0.674, 0.3842], ["O", "1a", 0.5891, 0.6455, 0.047], ["O", "1a", 0.6513, 0.029, 0.5602], ["O", "1a", 0.6863, 0.0276, 0.9107], ["O", "1a", 0.6978, 0.0438, 0.2175], ["O", "1a", 0.8574, 0.3096, 0.9497], ["O", "1a", 0.8726, 0.3309, 0.2594], ["O", "1a", 0.8977, 0.3305, 0.6093], ["O", "1a", 0.9623, 0.7158, 0.1194]], "relaxed_in": "r²SCAN+U (U = 1 eV on V)", "starting_structure": "a calculated one from the Materials Project"}, "ground_state": {"method": "r²SCAN+U", "program": "dft", "energy_above_hull_meV_per_atom": 0, "magnetic_order": "ferromagnetic"}, "notes_on_the_results": {"notes": ["Every transition is moved up by 1.08 eV, which makes the least direct gap 1.44 eV, as in HSE06. The band gap in HSE06 is 1.38 eV, and without phonons nothing is absorbed between the two.", "The transition across r²SCAN+U's least direct gap, at a point near k = (0.46, 0.43, 0.17), is weak: its Kane energy 2|p|²/m is 0.02 eV, as a mean over polarisations. No transition at that point up to 3.0 eV higher has a mean Kane energy of 1 eV.", "Some polarisation reaches 1 per μm at 1.44 eV, and at 1.54 eV all of them do, a spread of 0.10 eV. The first polarisation lies at 35° from b and the last at 32° from c, 85° apart.", "Up to 8 eV, the mean ε₂, smoothed, has peaks of 9.6 at 2.3 eV and 6.2 at 5.6 eV.", "Light of 589 nm lies above the direct gap, so the index there is the real part of a complex one, which we haven't tested and which can change fast with the wavelength. The mean index doesn't rise from 656 nm to 486, where it is 3.67 and 2.42, so it has no Abbe number.", "Sunlight (AM1.5G) offers 33.6 mA/cm² above the band gap of 1.38 eV, of which a film 500 nm thick on a mirror, with no reflection at its front, absorbs 30.2 by direct transitions. With only the radiative loss of a perfect absorber with that gap, a film's efficiency would be 30.1%. That is as uncertain as the absorption near the edge.", "The shift exceeds the gap that it corrects, so the strength of the absorption near the edge is uncertain. Where that absorption is strong, the index is uncertain too, even at long wavelengths. In a magnet one shift for all transitions is crude, and those within an ion's own shell, which colour many such crystals, are missing."]}, "run_times": {"this_property": ["HSE06 single point with band energies (28 atoms, 24 k-points, bands at 7 k-points, spin-polarised): 3.4 min on 16 vCPUs (AMD EPYC).", "r²SCAN+U single point with independent-particle optics, 2 runs (28 atoms, 168 k-points, spin-polarised): 4.8 min (1 k-point for the optics, 82 empty bands) and 39 min (119 empty bands) on 16 vCPUs (AMD EPYC).", "Together these used 13 vCPU-hours."]}}